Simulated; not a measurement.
{"formula": "Cd2MnS3", "space_group": "Cm", "property": "Bader charges", "method": {"name": "r²SCAN, with Bader's analysis of the density", "program": "our DFT code", "known_error": "In our tests on over 100 crystals, our DFT code's and VASP's mean charges of an element differed by 0.01 e in the median, and by about 0.3 e at most, in perchlorates, where our DFT code's match a calculation with all the electrons."}, "notes": ["Sites are numbered by element in the order of the structure's list, and are given only where an element's atoms differ by 0.05 e or more.", "A Bader charge is not an oxidation state: in a salt it's usually smaller, and in an alloy it also counts how the atoms share the space.", "Our own script averages the atoms' charges, and gives any maximum of the density on a bond between two like atoms of a non-metal or metalloid to those atoms.", "The remaining notes are on the crystal's structure and ground state.", "A non-collinear magnetic order, of which none was calculated, may be lower.", "r²SCAN can choose the wrong magnetic order, or give one to a crystal that really has none."], "caution": "The crystal's structure or ground state is in some doubt; see the notes after the results.", "values": {"mean_charges_e": {"Cd": 0.94, "Mn": 1.24, "S": -1.04}, "charges_of_unlike_sites_e": {"S1": -1.09, "S2": -1.01, "S3": -1.02, "S4": -1.01, "S5": -1.16, "S6": -0.94}, "mean_basin_volumes_Å3": {"Cd": 20.3, "Mn": 14.5, "S": 29.8}}, "structure": {"cell": {"a": 15.1, "b": 4.083, "c": 9.72, "beta": 105.23}, "sites": [["Cd", "2a", 0, 0, 0], ["Cd", "2a", 0.0569, 0, 0.6052], ["Cd", "2a", 0.3316, 0, 0.6628], ["Cd", "2a", 0.6688, 0, 0.3255], ["Mn", "2a", 0.3885, 0, 0.2676], ["Mn", "2a", 0.7253, 0, 0.9408], ["S", "2a", 0.209, 0, 0.7996], ["S", "2a", 0.2699, 0, 0.3942], ["S", "2a", 0.537, 0, 0.4432], ["S", "2a", 0.6023, 0, 0.0582], ["S", "2a", 0.871, 0, 0.1257], ["S", "2a", 0.9308, 0, 0.7335]], "relaxed_in": "r²SCAN", "starting_structure": "a calculated one from the Materials Project"}, "ground_state": {"method": "r²SCAN", "program": "our DFT code", "energy_above_hull_meV_per_atom": 13, "magnetic_order": "antiferromagnetic"}, "notes_on_the_results": {"notes": ["The remaining notes are on the crystal's structure and ground state.", "In its magnetic order, a distortion shifts atoms by up to 0.02 Å, which is averaged out in the structure that is given.", "Without a U, the gap in r²SCAN of a compound with moments on an open d shell can be several times too narrow."]}, "run_times": {"this_property": ["Our DFT code, r²SCAN single point with Bader charges (24 atoms, 96 k-points, spin-polarised): 3.2 min on 16 vCPUs (Intel Xeon)."]}}